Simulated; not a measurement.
{"formula": "Ba2PdF6", "space_group": "Cmce", "property": "point defect", "of": {"defect": "Ba vacancy"}, "method": {"name": "r²SCAN supercell at one k-point, searched from several starting structures in PBEsol, corrected for its size, and set against HSE06's band edges", "program": "VASP 6.6.1, with our DFT code for the band edges and the permittivity, and pydefect 0.10.1 for the correction"}, "notes": ["Charges from +2 to −2 were calculated, in a supercell of 72 atoms whose images lie 11.0 Å apart. There, at one mean-value k-point, away from Γ, VASP relaxed 20 defect structures with PBEsol, and then, with r²SCAN, the best at each charge that the defect held. A relaxation stops, often at its first step in the second functional, once it is predicted to gain under 4 meV more in the first or 8 meV in the second, and that gain is counted. One that runs out of steps may have up to 50 meV left. The size correction (after Kumagai and Oba) uses a static permittivity of 6.8 to 6.9 by axis.", "The remaining notes are on the crystal's structure and ground state.", "In our tests on compounds of Rh, Ir, Pd, Pt or Au with oxygen or a halogen, the gap in r²SCAN was typically 30 to 50% narrower than HSE06's, which may itself be too wide."], "caution": "Some of these results are doubtful; see the notes after them.", "values": {"stable_charges": null, "transition_levels": null, "formation_energy_with_fermi_level_at_valence_band_top_eV": null, "formation_energy_with_fermi_level_in_mid_gap_eV": null}, "structure": {"cell": {"a": 17.09, "b": 6.199, "c": 6.193}, "sites": [["Ba", "8d", 0.3396, 0, 0], ["Pd", "4a", 0, 0, 0], ["F", "8e", 0.25, 0.244, 0.25], ["F", "16g", 0.0825, 0.1581, 0.8416]], "relaxed_in": "r²SCAN", "starting_structure": "a measured one from the Crystallography Open Database"}, "ground_state": {"method": "r²SCAN", "program": "our DFT code", "energy_above_hull_meV_per_atom": 0, "magnetic_order": "none"}, "notes_on_the_results": {"notes": ["The band edges are HSE06's, by our DFT code, 4.1 eV apart. Aligned by the mean electrostatic potential, HSE06's valence-band top lies 1.09 eV below r²SCAN's, and its conduction-band bottom 0.85 eV above r²SCAN's, whose gap is 2.16 eV with the supercell's settings. Unless it is said below, a deep level stays put while those edges move, so its depth changes by that edge's shift.", "The defect's levels aren't settled, since at a charge of 0 a run didn't finish or didn't settle.", "The study goes on without counting those runs of the defect, so none of the numbers below is settled. That leaves no calculated state at a charge of 0, though one there may be stable. It may lie far lower, so any formation energy below may be far too high, and any charge beyond those that were calculated is a guess. As the Fermi level rises through the gap, the defect's charge goes from 0 to −1, then −2. (0/−1) isn't settled: at a charge of 0, a state that holds its hole may be missing. (−1/−2) lies 2.30 eV above the valence-band top and 1.80 eV below the conduction-band bottom: its hole traps itself on a single Pd (one with 4 F neighbours). That comes from the closed shell's own orbital, counted from the band edge, which avoids the self-interaction that spreads such a carrier. This level moves with that edge, so HSE06's shift is no part of its depth. It isn't known whether the defect can turn positive.", "At a charge of −2, its 8 nearest F (at first 2.65 to 2.69 Å away) move by 0.2 to 0.4 Å outwards. At a charge of −1 the defect has the trapped hole. 83% of its orbital is on one Pd. The Pd's 4 bonds to F, of 1.94 to 1.99 Å, shorten by 0.03 Å. Farther out, two F at 3.35 to 6.02 Å move most, by 0.75 to 0.80 Å inwards.", "Formation energy, not settled: 0.70 eV with the Fermi level in mid-gap (2.50 eV or less at the valence-band top and −3.15 eV at the conduction-band bottom), under the conditions of growth that favour the defect most, with a chemical potential, counted from the element at 0 K, of −8.58 eV for Ba, in equilibrium with solid BaPdF₆ (structure by analogy). Under the conditions that favour it least, it costs 0.43 eV more. Where the energy is below zero, the defect would form until it had moved the Fermi level.", "At a charge of −1 the defect can capture an electron from the conduction-band bottom, which frees 1.80 eV. Its luminescence isn't settled, since its levels aren't, so these numbers are only for information. The atoms then move, by 9.4 amu^½ Å in mass-weighted distance, and give 0.88 eV to phonons, so the emission peaks at 0.92 eV. Of that relaxation, 0.31 eV is the correction for the cell's size, mostly for the ions' polarisation beyond it. The motion and its forces are only those within the cell. By the forces that set off that motion, the phonons' mean energy is 41 meV, and so the Huang–Rhys factor is 21. That makes the band 0.45 eV wide at half its height in the cold, and 0.55 eV at 300 K. The two states' parabolas cross 0.24 eV up, which is the classical barrier to capture without light. Any error in HSE06's gap passes into these energies.", "At a charge of +2 and 0 at least one starting structure didn't settle, or rearranged the whole cell, and is left out. At a charge of 0 or above, the vacancy's holes can bond the anions around it in many ways. So further starting structures brought those anions together, or moved one towards the empty site. The most promising new structures, if any, were also relaxed in r²SCAN, and count where it finds them clearly lower. A still lower one isn't ruled out."], "on_the_method": {"known_error": "This sort of defect wasn't checked systematically, but donors' levels deeper than 0.1 eV were 0.4 eV from measured ones on average, and anion vacancies' 0.6 eV; formation energies were 0.5 eV off for Schottky and Frenkel pairs, nearly all in halides, and a like calculation of neutral oxygen vacancies was 0.8 eV off."}}, "run_times": {"this_property": ["Our DFT code, r²SCAN single point (18 atoms, 36 k-points): 12 s on 4 vCPUs (AMD EPYC).", "Our DFT code, HSE06 single point with band energies (18 atoms, 36 k-points, bands at 1 k-point): 94 s on 16 vCPUs (AMD EPYC).", "Our DFT code, r²SCAN single point with band energies (18 atoms, 75 k-points, bands at 4 k-points): 19 s on 4 vCPUs (AMD EPYC).", "Our DFT code, r²SCAN DFPT Γ-point phonons, permittivity and Born charges with their ground state (18 atoms, 75 k-points, further k-points of its own for the field's response): 54 s on 16 vCPUs (AMD EPYC).", "pydefect, finite-size charge corrections, 20 runs: 2 to 6 s each on 4 vCPUs (AMD EPYC), summing to 62 s.", "Its runs, timed or not, include those on the perfect crystal, and any on an element, but not those behind its hull of competing phases."]}}